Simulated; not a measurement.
{"formula": "ZnNiSnF6", "space_group": "P312", "property": "band gap", "method": {"name": "HSE06, without phonons or spin–orbit coupling, but for the values that name the coupling", "program": "dft", "known_error": "In our tests on 44 magnetic insulators of 3d metals, HSE06 missed the measured gap, mostly an edge of absorption, by 0.7 eV on average, and was usually too wide."}, "notes": ["Whether the gap is direct is judged in the zone of the magnetic cell, which is twice as large as the crystal's primitive cell and folds its bands.", "Excitations within a partly filled d shell can absorb light far below this gap.", "That is with the moments along c, and is only an estimate, since a magnet's band edges may be other states in the two methods.", "The remaining notes are on the crystal's structure and ground state.", "r²SCAN+U can choose the wrong magnetic order, or give one to a crystal that really has none."], "structure": {"cell": {"a": 5.299, "c": 5.13}, "sites": [["Zn", "1a", 0, 0, 0], ["Ni", "1c", "1/3", "2/3", 0], ["Sn", "1f", "2/3", "1/3", 0.5], ["F", "6l", 0.0306, 0.3365, 0.7852]], "relaxed_in": "r²SCAN+U (U = 2.4 eV on Ni)", "starting_structure": "a calculated one from the Alexandria database"}, "values": {"band_gap_eV": 4.78, "gap_type": "indirect", "least_direct_gap_eV": 4.83, "band_gap_with_spin_orbit_eV": 4.74, "sizes_of_the_largest_moments_within_atomic_spheres_μB": {"Ni": 1.76}}, "ground_state": {"method": "r²SCAN+U", "program": "dft", "energy_above_hull_meV_per_atom": 49, "band_gap_eV": 3.73, "band_gap_with_spin_orbit_eV": 3.69, "magnetic_order": "antiferromagnetic"}, "notes_on_the_results": {"notes": ["The gap with spin–orbit coupling is HSE06's, less the 0.04 eV that the coupling takes from the gap in r²SCAN+U on this structure."]}, "run_times": {"this_property": ["HSE06 single point with band energies (18 atoms, 24 k-points, bands at 5 k-points, spin-polarised): 62 s on 16 vCPUs (AMD EPYC)."]}}